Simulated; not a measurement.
{"step": "cyclo[C(CH2CH3)(SiH3)CHCHCHCH]* → (EtCp)* + SiH3*", "abbreviations": {"EtCp": "ethylcyclopentadienyl, C7H9"}, "face": "CoSi₂(111)", "about": "Part of a network of reactions for the thermal atomic layer deposition of CoSi2 on itself. The slab was cut from the crystal at rev-vdW-DF2's lattice (a = 5.349 Å), and is 10.7 Å thick, with its lowest 50% of atoms held and Si outermost. In rev-vdW-DF2 it had the lowest surface energy of 18 endings of 9 low-index faces that aren't polar, each in its smallest cell, at chemical potentials midway between those of the film's equilibria with its two neighbouring solids. In rev-vdW-DF2's tests of this slab with Cl, CO and an adatom, a finer k-mesh than the energies' moved an energy of adsorption by up to 0.02 eV (1.6%), a wider cell (where the site was the same) by 0.01 eV (1.2%), and more held layers by 0.09 eV (7.5%), where the percentages are of those energies' mean size.", "method": "Plane-wave PAW DFT in our DFT code. rev-vdW-DF2 made the structures and vibrations, from starts that learned potentials proposed, and r²SCAN+rVV10, optB88-vdW and RPBE are single points on those structures. optB88-vdW is close kin to rev-vdW-DF2, so their agreement shows little, and RPBE has no dispersion, so it binds large fragments too weakly. A star marks what is adsorbed. Each fragment is alone in its cell on a clean face, where a film that grows is crowded and rough. Energies are electronic, with no zero-point energy unless they say so. The slab is Co36Si72, with its lowest 54 atoms held, in a cell of 1.12 nm² by 30 Å, with a dipole correction. Its k-mesh is 2×2 shifted for structures and 3×3 shifted for energies, which are extrapolated from a Gaussian smearing of 0.2 eV. Each energy had a search for lower electronic states. rev-vdW-DF2's also tested for a magnet, and the other methods have spin only where it found one. Wavenumbers are with the slab held still, so by the reduced mass the stretch of a bond to one of its atoms is too low, by up to about half where that atom is much the lighter. Reactants and products are each at their lowest found, and apart, from runs that aren't among those timed here. For a metal complex that any cycle doses, a whole silane, H2, O2, O3 and N2O, that is only among the forms in which it lands from the gas. Free molecules and solids were relaxed in rev-vdW-DF2 too, in cells and meshes of their own, and each method has one cutoff for them and the slab. Atoms count as bonded within 1.22 times the sum of their covalent radii plus 0.1 Å, and hollows of different stacking aren't told apart.", "search": "The learned potential PET-MAD began 18 scans and 40 guesses with the bonds half made, and refined the lowest, which it also tried at 24 other places. Another learned potential climbed from 32 copies of the lowest tops. DFT tried 3 of the lowest paths, and a lower one may exist. Moves between sites and conformers are taken to be faster than the step. One calculator jumped between all these structures, which is the likely cause of any warning on its trajectory's energy.", "known_errors": ["Against 15 barriers of small molecules on Ru, Rh, Ir and NiAl, derived from measurements (three are those of functionals that match molecular beams, one of them RPBE), the mean absolute error was 0.41 eV (46% of the mean size) in rev-vdW-DF2, 0.50 (55%) in r²SCAN+rVV10, 0.35 (39%) in optB88-vdW and 0.16 (18%) in RPBE. On average rev-vdW-DF2 put the 7 from the gas 0.56 eV (77%) too low, the 5 splittings on the surface 0.29 eV (31%) too low and the 3 recombinations 0.28 eV (22%) too high. In rev-vdW-DF2, 29 differences between them of over 0.2 eV (0.87 on average) were 58% off, and 86% had the right sign. So rev-vdW-DF2 missed our pass mark (0.2 eV and 25%, with differences under 50% off and 85% right in sign). RPBE met it. Trends between faces are barely tested. No measured case had a halogen, a precursor or a large ligand, or was on Mo or a silicide.", "A random 162 steps were searched again on PET-MAD alone, about three times as hard and from another seed. In rev-vdW-DF2 its top was over 0.1 eV lower (about 14% of a typical barrier) in 24, and that much higher in 11. Only 10 of the lower ones were converged saddles that lead to the products, and those were at most 0.5 eV lower.", "As a test of the program alone, VASP made r²SCAN+rVV10 single points on the same structures for 1099 steps of smaller fragments without spin. Its barriers differed from our DFT code's by a mean 0.004 eV (0.6% of their mean size), and by at most 0.03."], "outcome": "The top is a saddle that was converged on DFT's forces, with a negative curvature along its mode. DFT relaxations from its two sides gave the structures before and after it. Those could stop at 0.05 eV/Å, so either may be a shelf and no true minimum.", "top_above_the_reactants_eV": {"rev-vdW-DF2": 0.72, "r²SCAN+rVV10": 0.69, "optB88-vdW": 0.83, "RPBE": 0.83, "range": "0.14 eV, 18% of their mean size (0.14 eV without RPBE)"}, "top_above_the_free_molecule_eV": {"rev-vdW-DF2": 0.12, "r²SCAN+rVV10": 0.06, "optB88-vdW": 0.11, "RPBE": 1.21, "range": "1.15 eV, 307% of their mean size (0.06 eV without RPBE)", "signs": "agree"}, "reaction_energy_eV": {"rev-vdW-DF2": -1.2, "r²SCAN+rVV10": -1.6, "optB88-vdW": -0.92, "RPBE": -0.73, "range": "0.87 eV, 78% of their mean size (0.68 eV without RPBE)", "signs": "agree"}, "rates": {"about": "By transition-state theory, at kT/h over the highest in free energy of the top and the two sides, with no tunnelling, diffusion or count of equivalent paths. Where two fragments meet, a constant is per site, and is to be multiplied by both coverages. The adsorbate's atoms vibrate harmonically on a rigid slab, with imaginary modes and those under 50 cm⁻¹ raised to that, which understates the entropy of what is loosely bound.", "°C": [200, 300, 400], "forward": {"rev-vdW-DF2_zero_point_change_to_the_top_eV": -0.04, "rev-vdW-DF2_prefactor_over_the_top_at_300_°C_per_s": "1.5e+12", "log10_rate_constant_per_s": {"rev-vdW-DF2": [5.0, 6.3, 7.2], "r²SCAN+rVV10": [5.3, 6.5, 7.4], "optB88-vdW": [3.8, 5.3, 6.3], "RPBE": [3.8, 5.3, 6.3], "range": [1.5, 1.2, 1.1], "range_without_RPBE": [1.5, 1.2, 1.1]}}, "backward": {"rev-vdW-DF2_zero_point_change_to_the_top_eV": 0.02, "rev-vdW-DF2_prefactor_over_the_top_at_300_°C_per_s": "2.0e+13", "log10_rate_constant_per_s": {"rev-vdW-DF2": [-7.3, -3.7, -1.1], "r²SCAN+rVV10": [-11.4, -7.0, -4.0], "optB88-vdW": [-5.6, -2.2, 0.1], "RPBE": [-3.6, -0.6, 1.5], "range": [7.8, 6.4, 5.5], "range_without_RPBE": [5.8, 4.8, 4.1]}}, "from_the_gas": {"about": "Of an ideal gas that is trapped at every collision, and then either leaves or takes this step, on 15 sites a nm².", "collisions_per_site_and_s_at_10_Pa": [7200.0, 6600.0, 6100.0], "log10_chance_per_collision": {"rev-vdW-DF2": [-6.5, -6.1, -5.8], "r²SCAN+rVV10": [-5.8, -5.6, -5.3], "optB88-vdW": [-6.4, -6.0, -5.7], "RPBE": [-18.1, -15.7, -14.0], "range": [12.3, 10.1, 8.7], "range_without_RPBE": [0.7, 0.5, 0.5]}}}, "in_rev-vdW-DF2": {"apart": {"cyclo[C(CH2CH3)(SiH3)CHCHCHCH]*": "no bond to the slab", "(EtCp)*": "C to 1 Si; C to 1 Co and 1 Si (×2)", "SiH3*": "Si to 1 Co and 3 Si"}, "along_the_path": {"before": {"eV_against_the_top_on_the_structures_mesh": -0.62, "parting_C8–Si9_Å": 1.93, "bonded": "no bond to the slab"}, "top": {"eV_against_the_top_on_the_structures_mesh": 0.0, "parting_C8–Si9_Å": 2.26, "bonded": "Si to 1 Si; C to 1 Si"}, "after": {"eV_against_the_top_on_the_structures_mesh": -0.99, "parting_C8–Si9_Å": 4.37, "bonded": "Si to 1 Si; C to 1 Si"}}, "at_the_top": {"bonds_to_the_slab_Å": {"Si9–Si(s)": [2.59], "C15–Si(s)": [2.37]}, "own_bonds_Å": {"C1–C5": 1.53, "C5–C8": 1.51, "C8–Si9": 2.26, "Si9–H10": 1.49, "Si9–H11": 1.5, "Si9–H12": 1.5, "C8–C13": 1.43, "C13–C15": 1.42, "C15–C17": 1.45, "C8–C19": 1.46, "C17–C19": 1.37}, "bader_charge_e": 0.01, "bader_charges_e": {"C1": 0.04, "C5": 0.07, "C8": -0.25, "Si9": 2.25, "C13": -0.07, "C15": -0.22, "C17": -0.04, "C19": -0.06}, "work_function_eV": {"clean": 5.15, "with_it": 4.47}, "largest_move_of_a_slab_atom_Å": 0.12, "wavenumbers_cm-1": "242i 34 49 65 76 83 106 121 165 194 203 220 331 371 414 545 577 603 609 685 720 746 763 775 803 836 860 875 895 925 954 1005 1009 1029 1047 1064 1196 1215 1254 1303 1329 1334 1360 1409 1436 1444 1456 1482 1997 2114 2134 2937 2948 2971 3014 3017 3066 3097 3107 3133", "structure_Å": "C1 0.00 0.00 6.11; H2 -0.07 -1.04 5.77; H3 0.99 0.14 6.55; H4 -0.75 0.16 6.89; C5 -0.22 0.97 4.94; H6 -0.19 2.01 5.31; H7 -1.23 0.81 4.51; C8 0.82 0.77 3.85; Si9 0.27 2.35 2.32; H10 -1.15 1.88 2.36; H11 0.42 3.57 3.18; H12 1.55 1.99 1.63; C13 0.79 -0.29 2.90; H14 -0.10 -0.87 2.63; C15 2.10 -0.48 2.38; H16 2.44 -1.42 1.96; C17 2.98 0.43 3.10; H18 4.05 0.52 2.92; C19 2.23 1.15 3.99; H20 2.59 1.93 4.66; Si(s) -0.27 3.34 -0.01; Si(s) 1.65 0.03 0.11"}}, "notes": ["cyclo[C(CH2CH3)(SiH3)CHCHCHCH]* is taken as it lands from the gas, with no full bond from its Si to the slab. A form with one may be much lower, and may be the one in which it lands on another face.", "In RPBE the reactant lies above the free molecule at this structure, so that method's rates here mean little."], "run_times": ["a search for a fragment's poses with the learned potential PET-MAD (128 atoms): 970 s on 16 vCPUs (AMD EPYC).", "a search for a step's saddles with the learned potential PET-MAD (128 atoms): 3,351 s on 16 vCPUs (AMD EPYC).", "rev-vdW-DF2 search for a saddle and its ends in our DFT code, with the learned potential PET-MAD choosing the steps, 2 runs (128 atoms): 1,572 to 5,483 s each on 16 vCPUs (AMD EPYC, Intel Xeon).", "rev-vdW-DF2 relaxation of a slab in our DFT code (108 atoms): 32 s on 16 vCPUs (AMD EPYC).", "rev-vdW-DF2 single point on a slab in our DFT code, with a search for lower electronic states, 3 runs (108 to 128 atoms): 27 to 1,039 s each on 16 vCPUs (AMD EPYC, Intel Xeon).", "r²SCAN+rVV10 single point on a slab in our DFT code, with a search for lower electronic states, 2 runs (108 to 128 atoms): 159 to 249 s each on 16 vCPUs (AMD EPYC).", "optB88-vdW single point on a slab in our DFT code, with a search for lower electronic states, 2 runs (108 to 128 atoms): 43 to 161 s each on 16 vCPUs (AMD EPYC, Intel Xeon).", "RPBE single point on a slab in our DFT code, with a search for lower electronic states, 2 runs (108 to 128 atoms): 38 to 53 s each on 16 vCPUs (AMD EPYC).", "searches for saddles and their ends with a learned potential, and not DFT (128 atoms): 34 s on one shared H100.", "rev-vdW-DF2 force constants of an adsorbate by finite differences in our DFT code, 4 runs (128 atoms): 475 to 1,630 s each on 16 vCPUs (AMD EPYC, Intel Xeon)."]}